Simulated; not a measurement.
{"formula": "Rb3SrCe2O6", "space_group": "C2/m", "property": "electric field gradients and quadrupole couplings", "method": {"name": "r²SCAN+U (U = 1 eV on Ce)", "program": "dft", "known_error": "In our tests on 74 crystals, none a known magnet or with a U, 83 quadrupole couplings lay typically 10% from the measured ones, but small ones can be far off, and in four salts with nearly degenerate d orbitals Fe's Mössbauer splittings were mostly 1.6 to 3 times too large."}, "notes": ["The gradients are for atoms at rest. Vzz is the tensor's principal value of largest size. A coupling is the size of eQVzz/h, for the isotope's tabulated quadrupole moment Q (Stone, IAEA, INDC(NDS)-0833, 2021). A site's number counts its element's sites in the structure's order.", "Spin–orbit coupling is left out, which can move the gradients at and beside Ce. In our tests it moved some heavy elements' by next to nothing, and Bi's in Bi₂Se₃ by over half.", "The gradients are those of the magnetic state, whose order, uneven filling of the orbitals or slight distortion can give a site a gradient or an asymmetry that the structure's symmetry forbids. Where it makes a site's atoms differ, the largest is given. An NQR line leaves out the hyperfine field of that order, which would split it.", "The remaining notes are on the crystal's structure and ground state.", "r²SCAN+U can choose the wrong magnetic order, or give one to a crystal that really has none."], "caution": "Some of these results are doubtful; see the notes after them.", "values": {"sites": {"Rb1": {"Vzz_1e21_V_per_m2": -10.7, "asymmetry": 0.14, "Vzz_axis": "at 30° to its shortest bond (to O)", "isotope": "87Rb", "quadrupole_coupling_size_MHz": 34.5, "highest_NQR_line_MHz": 17.3}, "Rb2": {"Vzz_1e21_V_per_m2": -9.93, "asymmetry": 0.0, "Vzz_axis": "at 40° to its shortest bond (to O)", "isotope": "87Rb", "quadrupole_coupling_size_MHz": 32.0, "highest_NQR_line_MHz": 16.0}, "Sr": {"Vzz_1e21_V_per_m2": 9.27, "asymmetry": 0.05, "isotope": "87Sr", "quadrupole_coupling_size_MHz": 68.3, "highest_NQR_line_MHz": 11.4}, "Ce": {"Vzz_1e21_V_per_m2": null}, "O1": {"Vzz_1e21_V_per_m2": 0.52, "asymmetry": 0.89, "isotope": "17O", "quadrupole_coupling_size_MHz": 0.323, "highest_NQR_line_MHz": 0.087}, "O2": {"Vzz_1e21_V_per_m2": 0.56, "asymmetry": 0.94, "isotope": "17O", "quadrupole_coupling_size_MHz": 0.347, "highest_NQR_line_MHz": 0.093}}}, "structure": {"cell": {"a": 6.324, "b": 10.948, "c": 6.854, "beta": 107.91}, "sites": [["Rb", "2a", 0, 0, 0], ["Rb", "4g", 0, 0.3369, 0], ["Sr", "2d", 0, 0.5, 0.5], ["Ce", "4h", 0, 0.1668, 0.5], ["O", "4i", 0.2032, 0, 0.6807], ["O", "8j", 0.2395, 0.3212, 0.6822]], "relaxed_in": "r²SCAN+U (U = 1 eV on Ce)", "starting_structure": "a guess, made by putting other elements into another crystal's structure, and relaxing or resizing it with learned potentials"}, "ground_state": {"method": "r²SCAN+U", "program": "dft", "energy_above_hull_meV_per_atom": 0, "magnetic_order": "ferromagnetic", "kind_of_order_is_decided_in_this_method": false}, "notes_on_the_results": {"notes": ["In 10²¹ V/m², Vzz comes out as +16.1 (asymmetry 0.01) at Ce. That isn't given as a value, since the f shell may be partly filled, and this calculation can't be relied on for which of its orbitals are filled.", "At Sr, O1 and O2, a coarser mesh of k-points may change the gradient by up to a quarter, or by 0.04 × 10²¹ V/m² where it is small.", "Where the asymmetry is near 1, Vzz's sign and axis say little.", "The remaining notes are on the crystal's structure and ground state.", "The magnetic order is undecided, since the lowest states are too close to rank with confidence.", "The electrons with a U may settle in several states, and this is the lowest that a search found in this cell.", "The ground state's Fermi level lies less than 0.1 eV above a gap of about 2.4 eV, with 1 electron between them for every 12 atoms, and less than 0.1 eV below a gap of about 1.0 eV, with 1 hole between them for every 12 atoms.", "The crystal comes out as a metal with its U, which suits insulators: a U favours moments, and an order of charges or orbitals that would open a gap can be missed."]}, "run_times": {"this_property": ["r²SCAN+U single point with electric field gradients, 2 runs (12 atoms, spin-polarised): 37 s (448 k-points) and 3.3 min (900 k-points) on 16 vCPUs."]}}